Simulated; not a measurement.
{"formula": "K2PbSi4O10", "space_group": "P-1", "property": "electric field gradients and quadrupole couplings", "method": {"name": "r²SCAN", "program": "dft", "known_error": "In our tests on 74 crystals, 83 quadrupole couplings of various elements lay typically 10% from the measured ones, and within 25% four times in five, though small ones can be far off."}, "notes": ["The gradients are for atoms at rest. Vzz is the tensor's principal value of largest size. A coupling is the size of eQVzz/h, for the isotope's tabulated quadrupole moment Q (Stone, IAEA, INDC(NDS)-0833, 2021). A site's number counts its element's sites in the structure's order.", "Spin–orbit coupling is left out, which can move the gradients at and beside Pb. In our tests it moved some heavy elements' by next to nothing, and Bi's in Bi₂Se₃ by over half.", "We haven't compared a gradient at Pb with measurement, so the known error doesn't cover it.", "The remaining notes are on the crystal's structure and ground state.", "The gap in r²SCAN is typically 20 to 30% too narrow, by our tests.", "With spin–orbit coupling a gap in r²SCAN is usually too narrow, so it needn't be nearer the real one than the gap without."], "caution": "Some of these results are doubtful; see the notes after them.", "values": {"sites": {"K1": {"Vzz_1e21_V_per_m2": -2.58, "asymmetry": 0.75, "Vzz_axis": "at 14° to its shortest bond (to O)", "isotope": "39K", "quadrupole_coupling_size_MHz": 3.77, "highest_NQR_line_MHz": 2.05}, "K2": {"Vzz_1e21_V_per_m2": -3.29, "asymmetry": 0.81, "Vzz_axis": "towards a neighbouring O", "isotope": "39K", "quadrupole_coupling_size_MHz": 4.79, "highest_NQR_line_MHz": 2.65}, "Pb": {"Vzz_1e21_V_per_m2": -20.9, "asymmetry": 0.68}, "Si1": {"Vzz_1e21_V_per_m2": -2.56, "asymmetry": 0.34}, "Si2": {"Vzz_1e21_V_per_m2": -3.84, "asymmetry": 0.05}, "Si3": {"Vzz_1e21_V_per_m2": -3.9, "asymmetry": 0.02}, "Si4": {"Vzz_1e21_V_per_m2": -3.09, "asymmetry": 0.18}, "O1": {"Vzz_1e21_V_per_m2": 8.72, "asymmetry": 0.19, "isotope": "17O", "quadrupole_coupling_size_MHz": 5.4, "highest_NQR_line_MHz": 1.61}, "O2": {"Vzz_1e21_V_per_m2": 5.37, "asymmetry": 0.68, "isotope": "17O", "quadrupole_coupling_size_MHz": 3.32, "highest_NQR_line_MHz": 0.927}, "O3": {"Vzz_1e21_V_per_m2": 8.5, "asymmetry": 0.25, "isotope": "17O", "quadrupole_coupling_size_MHz": 5.26, "highest_NQR_line_MHz": 1.56}, "O4": {"Vzz_1e21_V_per_m2": 4.58, "asymmetry": 0.32, "isotope": "17O", "quadrupole_coupling_size_MHz": 2.83, "highest_NQR_line_MHz": 0.834}, "O5": {"Vzz_1e21_V_per_m2": 8.66, "asymmetry": 0.17, "isotope": "17O", "quadrupole_coupling_size_MHz": 5.36, "highest_NQR_line_MHz": 1.6}, "O6": {"Vzz_1e21_V_per_m2": 8.3, "asymmetry": 0.44, "isotope": "17O", "quadrupole_coupling_size_MHz": 5.14, "highest_NQR_line_MHz": 1.49}, "O7": {"Vzz_1e21_V_per_m2": 7.76, "asymmetry": 0.4, "isotope": "17O", "quadrupole_coupling_size_MHz": 4.81, "highest_NQR_line_MHz": 1.4}, "O8": {"Vzz_1e21_V_per_m2": 4.49, "asymmetry": 0.2, "isotope": "17O", "quadrupole_coupling_size_MHz": 2.78, "highest_NQR_line_MHz": 0.828}, "O9": {"Vzz_1e21_V_per_m2": 5.25, "asymmetry": 0.58, "isotope": "17O", "quadrupole_coupling_size_MHz": 3.25, "highest_NQR_line_MHz": 0.922}, "O10": {"Vzz_1e21_V_per_m2": 8.72, "asymmetry": 0.26, "isotope": "17O", "quadrupole_coupling_size_MHz": 5.4, "highest_NQR_line_MHz": 1.6}}}, "structure": {"cell": {"a": 7.147, "b": 8.157, "c": 10.474, "alpha": 98.92, "beta": 101.75, "gamma": 115.4}, "sites": [["K", "2i", 0.1545, 0.3016, 0.0016], ["K", "2i", 0.2282, 0.7682, 0.422], ["Pb", "2i", 0.2897, 0.2631, 0.5915], ["Si", "2i", 0.1227, 0.9025, 0.75], ["Si", "2i", 0.2656, 0.6111, 0.8137], ["Si", "2i", 0.3213, 0.1163, 0.2492], ["Si", "2i", 0.4143, 0.8016, 0.128], ["O", "2i", 0.0855, 0.1152, 0.1985], ["O", "2i", 0.1203, 0.9618, 0.6118], ["O", "2i", 0.1227, 0.6992, 0.7347], ["O", "2i", 0.1549, 0.3891, 0.7586], ["O", "2i", 0.2819, 0.6622, 0.9747], ["O", "2i", 0.2822, 0.9193, 0.1518], ["O", "2i", 0.3397, 0.058, 0.8743], ["O", "2i", 0.4001, 0.1327, 0.4045], ["O", "2i", 0.4162, 0.6847, 0.236], ["O", "2i", 0.4873, 0.287, 0.1986]], "relaxed_in": "r²SCAN", "starting_structure": "a guess, made by putting other elements into another crystal's structure, and relaxing or resizing it with learned potentials"}, "ground_state": {"method": "r²SCAN", "program": "dft", "energy_above_hull_meV_per_atom": 0, "magnetic_order": "none"}, "notes_on_the_results": {"notes": ["Where the asymmetry is near 1, Vzz's sign and axis say little."]}, "run_times": {"this_property": ["r²SCAN single point with electric field gradients (34 atoms, 90 k-points): 23 s on 16 vCPUs (Intel Xeon)."]}}